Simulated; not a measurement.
{"formula": "La6Bi5Te", "space_group": "C2/m", "property": "orbital make-up of the electronic states", "method": {"name": "r²SCAN+rVV10, with Löwdin's projections of the states", "program": "our DFT code", "known_error": "In our tests on 61 crystals, our DFT code and VASP agreed within 0.05 eV on a centre and 1 point on a share nine times in ten, but another choice of orbitals often changes a share by 10 to 60% of itself, and typically moves a centre by 0.1 eV, or by 0.3 for an early metal's d and 0.7 for a metal's p."}, "notes": ["Our DFT code projects the states on free atoms' orbitals, made orthogonal by Löwdin's method, and our own script averages over energy, so counts and shares are approximate.", "A shell's centre is the mean energy of the middle 80% of its filled states, over all its element's atoms, and its marks are the means around their 10% and 90% points. Its count includes its share of the bonds, so a formally empty shell has one too.", "Energies are from the Fermi level, and states are counted down to −12 eV, or −17 for La 5d, Bi 6s, Bi 6p, Te 5s and Te 5p. A shell may have gaps between its marks, so its centre is a mean and needn't be a level. Weight in a distant band can pull a mark far out, and the centre too.", "Densities of states are of both spins, and are converged to about 5%, except beside narrow peaks and in dips. Those at the Fermi level are averaged over about 0.1 eV, so beside a steep edge they take in its tail.", "The rest of the states lies in shells that aren't named, such as most elements' outer s, or in no orbital, as between the atoms. Most metals' empty p shells aren't projected on, so their neighbours' counts and shares take in part of that weight.", "The d shell of La is wide enough to take in part of the neighbours' states, so its weight in the filled states and at the Fermi level can be too high.", "The f shell of La is empty in the free atom, so its count is mixed in from other states, and its weight in the filled states and at the Fermi level depends much on the projection.", "These states are calculated without spin–orbit coupling, which would split Bi 6p and Te 5p."], "values": {"filled_shells": {"La 5d": {"electrons_per_atom": 2.0, "centre_eV": null, "lower_mark_eV": null, "upper_mark_eV": -1.1}, "La 4f": {"electrons_per_atom": 0.2, "centre_eV": -1.74, "lower_mark_eV": -4.3, "upper_mark_eV": -0.7}, "Bi 6s": {"electrons_per_atom": 1.6, "centre_eV": -10.69, "lower_mark_eV": -10.9, "upper_mark_eV": -10.5}, "Bi 6p": {"electrons_per_atom": 3.7, "centre_eV": -2.18, "lower_mark_eV": -3.2, "upper_mark_eV": -1.4}, "Te 5s": {"electrons_per_atom": 1.6, "centre_eV": -11.94, "lower_mark_eV": -12.0, "upper_mark_eV": -11.7}, "Te 5p": {"electrons_per_atom": 4.5, "centre_eV": -3.71, "lower_mark_eV": -4.1, "upper_mark_eV": -2.5}}, "states_at_the_fermi_level_per_eV_per_atom": 0.24, "mean_states_per_eV_per_atom_in_ranges_from_the_fermi_level": {"−1.5 to 0 eV": 0.27, "−0.3 to 0 eV": 0.19, "0 to 0.3 eV": 0.32, "0 to 1.5 eV": 1.05}, "shares_at_the_fermi_level_percent": {"La 5d": 74, "Bi 6p": 10, "La 4f": 10, "Te 5p": 1, "the rest": 4}, "states_at_the_fermi_level_per_eV_per_atom_of_its_element": {"La 5d": 0.36, "La 4f": 0.05, "Bi 6s": 0.001, "Bi 6p": 0.061, "Te 5s": 0.001, "Te 5p": 0.034}}, "structure": {"cell": {"a": 8.082, "b": 13.997, "c": 8.082, "beta": 109.48}, "sites": [["La", "4i", 0.2484, 0, 0.7515], ["La", "8j", 0.2485, 0.1677, 0.2486], ["Bi", "2a", 0, 0, 0], ["Bi", "4g", 0, 0.334, 0], ["Bi", "4h", 0, 0.1669, 0.5], ["Te", "2d", 0, 0.5, 0.5]], "relaxed_in": "r²SCAN+rVV10", "starting_structure": "a calculated one from the Alexandria database"}, "ground_state": {"method": "r²SCAN+rVV10", "program": "our DFT code", "energy_above_hull_meV_per_atom": 0, "magnetic_order": "none"}, "notes_on_the_results": {"notes": ["Part of La 5d lies far down, among the s bands, which pull its lower mark down to −7.6 eV, and can pull its centre too, which comes out at −2.46 eV, so neither is given as a value.", "Within 1.5 eV of the Fermi level the density of states, per eV and atom and averaged over about 0.1 eV, is highest (6.68) at the upper end of that range. Within 1.5 eV of the Fermi level it is lowest (0.036) at −0.65 eV."]}, "run_times": {"this_property": ["Our DFT code, r²SCAN+rVV10 single point with density of states (12 atoms, 180 k-points, 900-point k-mesh for the density of states): 92 s on 16 vCPUs (AMD EPYC)."]}}